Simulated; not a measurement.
{"formula": "SrCuInS3", "space_group": "P2_1/m", "property": "orbital make-up of the electronic states", "method": {"name": "r²SCAN, with Löwdin's projections of the states", "program": "our DFT code", "known_error": "In our tests on 61 crystals, our DFT code and VASP agreed within 0.05 eV on a centre and 1 point on a share nine times in ten, but another choice of orbitals often changes a share by 10 to 60% of itself, and typically moves a centre by 0.1 eV, or by 0.3 for an early metal's d and 0.7 for a metal's p."}, "notes": ["Our DFT code projects the states on free atoms' orbitals, made orthogonal by Löwdin's method, and our own script averages over energy, so counts and shares are approximate.", "A shell's centre is the mean energy of the middle 80% of its filled states, over all its element's atoms, and its marks are the means around their 10% and 90% points. Its count includes its share of the bonds, so a formally empty shell has one too.", "Energies are from the valence-band top, and states are counted down to −12 eV, or −17 for In 5s, In 5p and S 3p. A shell may have gaps between its marks, so its centre is a mean and needn't be a level. Weight in a distant band can pull a mark far out, and the centre too.", "The shares of the highest filled and the lowest empty state are means over any states that are degenerate with them. Those within 0.3 eV can differ, since a flatter band nearby can outweigh that state.", "The rest of the states lies in shells that aren't named, such as most elements' outer s, or in no orbital, as between the atoms. At the lowest empty state it is so large that the named shells are a poor description. Most metals' empty p shells aren't projected on, so their neighbours' counts and shares take in part of that weight.", "The empty d shell of Sr is projected on for the shares, and not for the counts.", "The d shell of Sr is wide enough to take in part of the neighbours' states, so its weight in the filled states can be too high.", "These states are calculated without spin–orbit coupling, which would split In 5p.", "The remaining notes are on the crystal's structure and ground state.", "r²SCAN puts Cu's and Ag's filled d levels too high, so such a compound's gap is typically 0.6 to 1.1 eV too narrow, and can close."], "structure": {"cell": {"a": 8.117, "b": 3.914, "c": 8.478, "beta": 104.28}, "sites": [["Sr", "2e", 0.1881, 0.25, 0.2435], ["Cu", "2e", 0.0696, 0.25, 0.5795], ["In", "2e", 0.667, 0.25, 0.1561], ["S", "2e", 0.1117, 0.25, 0.8631], ["S", "2e", 0.56, 0.25, 0.8422], ["S", "2e", 0.7754, 0.25, 0.4702]], "relaxed_in": "r²SCAN", "starting_structure": "a calculated one from the Open Quantum Materials Database"}, "values": {"filled_shells": {"Cu 3d": {"electrons_per_atom": 9.8, "centre_eV": -2.1, "lower_mark_eV": -3.9, "upper_mark_eV": -0.8}, "In 5s": {"electrons_per_atom": 0.9, "centre_eV": -7.09, "lower_mark_eV": -13.8, "upper_mark_eV": -4.1}, "In 5p": {"electrons_per_atom": 1.5, "centre_eV": null, "lower_mark_eV": null, "upper_mark_eV": -3.1}, "S 3p": {"electrons_per_atom": 5.0, "centre_eV": -3.42, "lower_mark_eV": -5.7, "upper_mark_eV": -1.3}}, "shares_within_0.3_eV_of_the_valence_band_top_percent": {"Cu 3d": 48, "S 3p": 47, "Sr 4d": 3, "the rest": 2}, "shares_within_0.3_eV_of_the_conduction_band_bottom_percent": {"In 5s": 39, "S 3p": 24, "Sr 4d": 17, "Cu 3d": 2, "In 5p": 1, "the rest": 18}, "shares_of_the_highest_filled_state_percent": {"S 3p": 50, "Cu 3d": 47, "Sr 4d": 2, "the rest": 1}, "shares_of_the_lowest_empty_state_percent": {"In 5s": 36, "S 3p": 12, "Sr 4d": 7, "Cu 3d": 1, "In 5p": 1, "the rest": 44}}, "ground_state": {"method": "r²SCAN", "program": "our DFT code", "energy_above_hull_meV_per_atom": 48, "magnetic_order": "none"}, "notes_on_the_results": {"notes": ["Part of In 5p lies far down, among the s bands, which pull its lower mark down to −13.6 eV, and can pull its centre too, which comes out at −7.31 eV, so neither is given as a value."]}, "run_times": {"this_property": ["Our DFT code, r²SCAN single point with density of states, 2 runs (12 atoms, 128 k-points, 686-point k-mesh for the density of states): 28 to 31 s each on 16 vCPUs (AMD EPYC).", "Of these, the runs added for the analysis of the shells (methods run: r²SCAN) used 7.5 vCPU-minutes.", "Of these, the runs added for the analysis of the band edges (methods run: r²SCAN) used 8.3 vCPU-minutes.", "A calculation may also rest on runs that weren't added for it."]}}